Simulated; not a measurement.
{"formula": "V4Fe3Ru", "space_group": "P4/mmm", "property": "relaxed structure and formation energy", "method": {"name": "r²SCAN", "program": "dft", "known_error": "On magnetic metals in our tests, it missed measured formation enthalpies by 0.08 eV per atom and volumes by 2% on average. Its competing phases and elements may have used any of our builds. Put on one zero, their energies agreed within 0.13 meV per atom in nine of ten, but about one magnetic run in fifty ended in another state."}, "notes": ["A learned potential took the relaxation's first steps, and DFT finished it. No distortion of lower symmetry was looked for, except any that an order of spins or orbitals brings, so the crystal may be unstable against one.", "The hull is built from a list of measured and predicted phases of these elements, in the same method. Most of those were relaxed by a learned potential and then loosely by DFT, which in a few left the potential's cell as it was.", "In our tests the cohesive energies of 22 transition metals missed by 0.4 eV per atom on average, and a compound carries its elements' errors in proportion.", "The states at the Fermi level are averaged over about 0.1 eV.", "A label such as Fe1 counts that element's sites, in the structure's order.", "The formation energy is relative to bcc V, ferromagnetic bcc Fe and hcp Ru.", "Our list of phases has no other structure of this formula, so none was compared.", "r²SCAN puts the magnetic metals Cr, Fe and Co too low in energy beside many of their compounds, so one that has been made can seem unstable, most of all where that element is among its competing phases. In our tests, the formation energies of CoSb, Co₂P, Zr₂Co, HfCo₂, FeGe, FeSi and Cr₃Si lay about 0.1 to 0.2 eV per atom above measured ones, but those of Pt's alloys with Cr or Fe (CrPt₃, FePt, FePt₃ and Fe₃Pt) lay about as far below.", "r²SCAN can give a metal moments that are too large, or that the real one lacks, and can choose the wrong order."], "structure": {"cell": {"a": 4.154, "c": 5.868}, "sites": [["V", "4i", 0, 0.5, 0.2461], ["Fe", "1a", 0, 0, 0], ["Fe", "1b", 0, 0, 0.5], ["Fe", "1c", 0.5, 0.5, 0], ["Ru", "1d", 0.5, 0.5, 0.5]], "relaxed_in": "r²SCAN", "before_relaxation": {"source": "a calculated one from the Alexandria database", "space_group": "P4/mmm", "cell": {"a": 4.124, "c": 5.848}, "sites": [["V", "4i", 0, 0.5, 0.2426], ["Fe", "1a", 0, 0, 0], ["Fe", "1b", 0, 0, 0.5], ["Fe", "1c", 0.5, 0.5, 0], ["Ru", "1d", 0.5, 0.5, 0.5]]}}, "values": {"formation_energy_eV_per_atom": -0.113, "energy_above_hull_meV_per_atom": 117, "cohesive_energy_eV_per_atom": 4.98, "band_gap_eV": 0.0, "states_at_fermi_level_per_eV_per_atom": 0.9, "unenhanced_sommerfeld_coefficient_mJ_per_K2_per_mol_of_atoms": 2.12, "density_g_per_cm3": 7.75, "volume_Å3_per_atom": 12.66, "magnetic_order": "ferrimagnetic", "kind_of_order_is_decided_in_this_method": true, "net_moment_μB_per_formula_unit": 3.25, "dimensions_of_bonding": 3, "is_polar": false, "nearest_neighbours_Å": {"V–Fe": 2.53, "V–Ru": 2.56}, "neighbours": {"V": "6 Fe (4 at 2.53 and 2 at 2.56 Å), 2 Ru at 2.56 Å and 6 V (1 at 2.89, 4 at 2.94 and 1 at 2.98 Å)", "Fe1": "8 V at 2.53 Å and 6 Fe (2 at 2.93 and 4 at 2.94 Å)", "Fe2": "8 V at 2.56 Å, 2 Fe at 2.93 Å and 4 Ru at 2.94 Å", "Fe3": "8 V at 2.53 Å, 2 Ru at 2.93 Å and 4 Fe at 2.94 Å", "Ru": "8 V at 2.56 Å and 6 Fe (2 at 2.93 and 4 at 2.94 Å)"}, "lowest_mixture_of_other_formulas": [{"formula": "VFe2", "space_group": "I4/mmm", "share_of_atoms": 0.562, "formation_energy_eV_per_atom": -0.127, "structure_is_by_analogy": true}, {"formula": "V5Ru2", "space_group": "C2/m", "share_of_atoms": 0.438, "formation_energy_eV_per_atom": -0.361, "structure_is_by_analogy": true}], "energy_above_that_mixture_meV_per_atom": 117}, "run_times": {"relaxation_and_ground_state": ["The learned potential PET-OMat, first guess at the structure, which DFT may not use (8 atoms): 14 s on 4 vCPUs (Intel Xeon).", "r²SCAN single point, 2 runs (8 atoms, spin-polarised): 30 s (96 k-points) and 43 s (256 k-points, light settings) on 4 vCPUs (Intel Xeon).", "r²SCAN relaxation, 3 runs (spin-polarised): from 12 s (8 atoms, 392 k-points, 7 steps) to 50 s (16 atoms, 200 k-points, 8 steps) on 16 vCPUs, summing to 74 s.", "r²SCAN single point, 19 runs: from 8 s (8 atoms, 288 k-points, spin-polarised, light settings) to 66 s (16 atoms, 144 k-points, spin-polarised, light settings) on 4 vCPUs (Intel Xeon), summing to 8.2 min.", "r²SCAN single point, 5 runs (16 atoms, spin-polarised): from 10 s (144 k-points, light settings) to 53 s (432 k-points) on 16 vCPUs, summing to 2.0 min.", "r²SCAN single point with band energies (8 atoms, 864 k-points, bands at 207 k-points, spin-polarised): 8 s on 16 vCPUs (AMD EPYC).", "Together these used 92 vCPU-minutes."]}}